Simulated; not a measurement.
{"formula": "Hf2NiGe", "space_group": "P2_1/m", "property": "relaxed structure and formation energy", "method": {"name": "r²SCAN", "program": "dft", "known_error": "On alloys and other crystals with few anions or none in our tests, it missed measured formation enthalpies by 0.05 eV per atom and volumes by 1.5% on average. Its competing phases and elements may have used any of our builds. Put on one zero, their energies agreed within 0.13 meV per atom in nine of ten, but about one magnetic run in fifty ended in another state."}, "notes": ["A learned potential took the relaxation's first steps, and DFT finished it. No distortion of lower symmetry was looked for, except any that an order of spins or orbitals brings, so the crystal may be unstable against one.", "The values with spin–orbit coupling rest on a further run, with no atom moved. All the others leave it out.", "The hull is built from a list of measured and predicted phases of these elements, in the same method. Most of those were relaxed by a learned potential and then loosely by DFT, which in a few left the potential's cell as it was.", "In our tests the cohesive energies of 22 transition metals missed by 0.4 eV per atom on average, and a compound carries its elements' errors in proportion.", "The states at the Fermi level are averaged over about 0.1 eV.", "A label such as Hf1 counts that element's sites, in the structure's order.", "The formation energy is relative to hcp Hf, ferromagnetic fcc Ni and diamond Ge.", "Our list of phases has no other structure of this formula, so none was compared."], "values": {"formation_energy_eV_per_atom": -0.656, "energy_above_hull_meV_per_atom": 39, "cohesive_energy_eV_per_atom": 5.97, "band_gap_eV": 0.0, "states_at_fermi_level_per_eV_per_atom": 0.61, "unenhanced_sommerfeld_coefficient_mJ_per_K2_per_mol_of_atoms": 1.44, "density_g_per_cm3": 11.71, "volume_Å3_per_atom": 17.3, "magnetic_order": "none", "formation_energy_with_spin_orbit_eV_per_atom": -0.659, "band_gap_with_spin_orbit_eV": 0.0, "states_at_fermi_level_with_spin_orbit_per_eV_per_atom": 0.62, "dimensions_of_bonding": 3, "is_polar": false, "nearest_neighbours_Å": {"Ni–Ge": 2.43, "Hf–Ni": 2.64}, "neighbours": {"Hf1": "3 Ni (2 at 2.67 and 1 at 2.97 Å), 4 Ge (3 at 2.77 and 1 at 2.83 Å) and 9 Hf at 3.34 to 3.69 Å", "Hf2": "4 Ni (2 at 2.64, 1 at 2.71 and 1 at 2.98 Å), 3 Ge (2 at 2.80 and 1 at 2.88 Å) and 9 Hf at 3.26 to 3.69 Å", "Ni": "2 Ge at 2.43 Å and 7 Hf at 2.64 to 2.98 Å", "Ge": "2 Ni at 2.43 Å (99° apart) and 7 Hf at 2.77 to 2.88 Å"}, "shortest_distances_of_other_pairs_Å": {"Ni–Ni": 3.69, "Ge–Ge": 3.69}, "lowest_mixture_of_other_formulas": [{"formula": "Hf2Ge", "space_group": "I4/mcm", "share_of_atoms": 0.375, "formation_energy_eV_per_atom": -0.718, "structure_is_from": "the Materials Project"}, {"formula": "HfNiGe", "space_group": "F-43m", "share_of_atoms": 0.375, "formation_energy_eV_per_atom": -0.802, "structure_is_by_analogy": true}, {"formula": "HfNi", "space_group": "Cmcm", "share_of_atoms": 0.25, "formation_energy_eV_per_atom": -0.5, "structure_is_from": "the Materials Project"}], "energy_above_that_mixture_meV_per_atom": 39}, "structure": {"cell": {"a": 5.317, "b": 3.686, "c": 7.507, "beta": 109.8}, "sites": [["Hf", "2e", 0.1966, 0.25, 0.4159], ["Hf", "2e", 0.7308, 0.25, 0.9377], ["Ni", "2e", 0.1356, 0.25, 0.7952], ["Ge", "2e", 0.6313, 0.25, 0.2915]], "relaxed_in": "r²SCAN", "before_relaxation": {"source": "a calculated one from the Alexandria database", "space_group": "P2_1/m", "cell": {"a": 5.354, "b": 3.732, "c": 7.498, "beta": 110.33}, "sites": [["Hf", "2e", 0.1972, 0.25, 0.4155], ["Hf", "2e", 0.7329, 0.25, 0.937], ["Ni", "2e", 0.1392, 0.25, 0.7963], ["Ge", "2e", 0.6302, 0.25, 0.2919]]}}, "notes_on_the_results": {"notes": ["The relaxed crystal is itself among the listed phases, one from Alexandria.", "No lower state came from starting with parallel or opposed spins."]}, "run_times": {"relaxation_and_ground_state": ["The learned potential PET-OMat, first guess at the structure, which DFT may not use (8 atoms): 7 s on 4 vCPUs (AMD EPYC).", "r²SCAN single point, 13 runs: from 10 s (8 atoms, 240 k-points, light settings) to 2.3 min (8 atoms, 630 k-points) on 4 vCPUs, summing to 11 min.", "r²SCAN single point (16 atoms, 135 k-points, spin-polarised, light settings): 36 s on 16 vCPUs (AMD EPYC).", "r²SCAN relaxation (8 atoms, 270 k-points, 5 steps): 54 s on 4 vCPUs (AMD EPYC).", "r²SCAN single point with band energies (8 atoms, 324 k-points, bands at 452 k-points): 60 s on 4 vCPUs (Intel Xeon 6975P-C).", "r²SCAN single point with density of states (8 atoms, 150 k-points, 1,200-point k-mesh for the density of states): 21 s on 4 vCPUs (Intel Xeon 6975P-C).", "r²SCAN+SOC single point with density of states (8 atoms, 150 k-points, 1,200-point k-mesh for the density of states): 34 s on 16 vCPUs (AMD EPYC).", "Together these used 73 vCPU-minutes."]}}